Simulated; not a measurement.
{"what": "the B 1s, O 1s and Si 2p XPS lines at a defect", "defect": "a dangling bond on Si, backed by two Si and one O", "passivant": "B in place of the Si", "place": "0.6 Å into the Si from interface 1, the upper (001) face of Si under SiO₂", "stack": "HfO₂/SiO₂ on Si(001)", "series": ["XPS lines: one dangling bond's passivants (at H102, a dangling bond on Si, backed by two Si and one O) in a stack of HfO₂/SiO₂ on Si(001), by the passivant"], "model": "The clean cell has 289 atoms and is 10.9 × 10.9 Å in the plane. It repeats 16 Å of Si, 6 Å of amorphous SiO₂, 10 Å of amorphous HfO₂ and 6 Å of amorphous SiO₂, with no vacuum. The cell is a periodic stack of 16 Å of Si(001), at its own r²SCAN lattice in the plane, and 10 Å of amorphous HfO₂, of about 9.5 g/cm³, with 6 Å of amorphous SiO₂ between them on each side. The channel's two faces have 24 Si–O and 4 Si–H bonds, and 2 Si–Si between their own atoms. The film has just enough oxygen to close every shell. The learned potentials NEP89 and PET-MAD melted the film and cooled it over about 160 ps, with restraints that kept the faces' chosen bonds, the layers and a small dipole, and kept it from crystallising. It was chosen from several such quenches for a clean gap and a weak field in the channel, in r²SCAN. r²SCAN made and undid 24 defects in it, to let it settle, and relaxed its atoms and its period. A real interface has many local structures, and this is only one model.", "method": "XPS binding energies by ΔSCF in VASP 6.6.1, with plane waves to 420 eV and PAW potentials, in the screened hybrid HSE06, the meta-GGA r²SCAN and the GGA PBEsol, each self-consistent. A binding energy is the total energy with one core electron taken from one atom, less the ground state's, with the atoms held. The valence electrons relax about the hole. The hole is spherical and has no spin, and the other core electrons are frozen, so there are no multiplets, spin–orbit splittings, satellites or widths. The structures were relaxed beforehand in our DFT code's HSE06. The runs have the one k-point (¼, ¼, ¼). The electron leaves the cell, and the hole's periodic images are removed by this study's own solution of Komsa and Pasquarello's model, with the layers' calculated optical permittivities. That leaves a lone hole at its nearest interface, with the thick layer on each side going on for ever, and with any layer of under 8.5 Å between them as it is. No layer has free carriers. The defect has the lowest form that a search found near its site, from starts that were built by rule or proposed by learned potentials. It's named as it was built, and its bonds show what it became. Only a few of the added and near atoms have a hole. Most near ones were picked for a bond to an added atom or for the largest change of their potential in our DFT code, so they aren't typical. Each charge has the spin that a search for lower electronic states found in our DFT code, and keeps it with the hole. Of the charges that stayed at the defect, those given are up to three that HSE06 has lowest as the Fermi level crosses the gap of Si, with the one at its top, and the neutral one of a bare O vacancy. None under −4 was tried, and those over +4 only for some impurities and added protons. The defect's own images are removed by that model too, with static permittivities, and its cell is lined up with the clean stack at the far atoms. The PAW files are B_GW, H, Hf_sv_GW, O and Si_GW. VASP's warning from BRMIX comes once, as a charged cell's run starts from neutral atoms' densities, and is harmless there. Where mixing didn't settle, a run went on by direct minimisation, and any error from FEXCP is that first try's.", "known_errors": "Against measurements, this study's HSE06 values (r²SCAN's at metals) were off on average by 0.32 eV (28.4%) in 55 shifts of atoms at interfaces or defects (with the right sign in 50 of the 51 of 0.3 eV or more), 0.33 eV (12.1%) in 16 shifts between layers (with the right sign in 16 of the 16 of 0.3 eV or more) and 0.42 eV (42% of a typical shift of 1 eV) in 38 lines counted from another element's or from a metal's Fermi level. Our marks are 25% with nine right signs in ten for each of the first two groups, and 0.5 eV for the third. By those, the first misses. Without GeO₂'s values, whose miss led us to change Ge's PAW file, the first group was 0.29 eV (26.6%) off, and the first misses. 49 more measured values have no calculated one. A measured peak's assignment to a bonding is itself often inferred, and some were measured on another shell, as Ga's and Ge's 3d. Of the shifts in the first two groups, O's 12 were 0.50 eV (32.1%) off; Si's 36 were 0.20 eV (10.8%) off. As a test of the frozen core, HSE06's shifts between gas molecules were set against all-electron ΔSCF in PySCF: B 1s was, in one shift, 0.33 eV (7%) too large; O 1s was, on average over 15 shifts, 0.02 eV (1%) off; Si 2p was, on average over 5 shifts, 0.26 eV (12%) too large. In r²SCAN, a cell of twice the area moved six shifts in three clean stacks by up to 0.04 eV (4% of a shift of 1 eV), and a 4 × 4 mesh of k-points by up to 0.01. A shift between two layers includes this model's interface dipole. Its error can only be judged from the band offsets, which have the functional's own error too. In our DFT code's HSE06 its barrier for holes from Si into amorphous SiO₂, as a mean over its interfaces, is 0.61 eV (14%) under the median of 4 laboratories' measurements. In our DFT code's HSE06 its barrier for holes from amorphous HfO₂ into amorphous SiO₂, as a mean over its interfaces, is 0.54 eV (53%) under the median of 2 laboratories' measurements. Over this study's defects the size checks average 0.02, 0.03 and 0.07 eV at charges 0, ±1 and ±2 (about 9, 3 and 6% of the initial-state changes), though far-reaching forms have none. At ±3 and ±4, where few have one, the correction for the defect's images averages 0.4 eV (25%). No higher charge has one, so those are the least sure. ", "notes": ["A hole and its periodic images can pull an empty level under the filled ones, and the lowest state then has electrons in that level, which sudden photoemission need not put there. Where that happened or was likely, or the run didn't settle, the value is instead that of the state which direct minimisation reaches from the ground state's orbitals, with no empty bands, of which VASP warns. That is so in PBEsol for O212 in the clean stack and O142 in the clean stack, and in r²SCAN and PBEsol for O247 in the clean stack.", "No value is given where the hole pulls an empty level under the filled ones, and draws electrons into it, which sudden photoemission need not do. That is so in r²SCAN and PBEsol for B290 in charge 0."], "conventions": "A shift is positive where the binding energy is higher, and counts from a layer's mean line in the clean stack: O 1s from that of the amorphous SiO₂ between interfaces 1 and 2 and Si 2p from that of the Si. A mean line is that of the layer's regular inner atoms, with their mean initial state and the mean screening of up to three of them. A shift's initial-state part is that of the core's Kohn–Sham level in the ground state, and its final-state part is the rest, which comes from how the hole is screened. Each binding energy is calculated as a difference from the same line in a gas, and put on an absolute scale by the measured B 1s at 202.85 eV in BF₃ (as given in Beach, Lawrence Berkeley Laboratory report LBL-19459, 1985), O 1s at 539.9 eV in H₂O (as given in Huang, J. Chem. Theory Comput., 20, 7990, 2024) and Si 2p at 107.3 eV in SiH₄ (as given in Ozaki, arXiv:1607.05544, 2016). A shift uses no measured value. The valence edge of Si is its bulk's, at the layer's middle in the clean stack, in each functional's own bands, and a crystal's includes spin–orbit coupling. Its distance from this cell's last filled level is our DFT code's, with r²SCAN's for PBEsol. A measurement from the Fermi level is higher by that level's height over the edge. An IAO charge is an atom's charge in our DFT code's intrinsic atomic orbitals, in HSE06, without the hole. Atoms keep their numbers in the clean stack. A depth counts from the plane that divides two layers, which an interface's own atoms can lie on either side of. Interface 1 is the upper (001) face of Si under SiO₂. Interface 2 is the first interface of SiO₂ with HfO₂. Interface 3 is the second interface of SiO₂ with HfO₂. Interface 4 is the lower (001) face of Si under SiO₂. Added atoms follow the last. A change is an atom's binding energy with the defect, less its own in the clean stack. Places in Å count from the defect's centre, with z across the layers.", "mean_lines_of_the_clean_stack": [{"line": "Si 2p", "layer": "Si", "inner_atoms": 64, "of_which_a_hole_counts_in_the_mean": 1, "shift_eV": "the zero", "Si 2p binding energy from the valence edge of Si, eV": {"HSE06": 99.13, "r²SCAN": 99.28, "PBEsol": 99.59}, "standard_deviation_of_their_initial_state_shifts_in_PBEsol_eV": 0.07, "slope_of_the_layer's_initial_state_shifts_along_z_in_PBEsol_eV_per_nm": 0.03, "part of the line that is screening by the other layers, in the continuum model, eV": 0.02}, {"line": "Si 2p", "layer": "amorphous SiO₂ between interfaces 1 and 2", "inner_atoms": 9, "of_which_a_hole_counts_in_the_mean": 3, "shift_eV": {"HSE06": 3.74, "r²SCAN": 3.83, "PBEsol": 3.45}, "Si 2p binding energy from the valence edge of Si, eV": {"HSE06": 102.87, "r²SCAN": 103.11, "PBEsol": 103.04}, "standard_deviation_of_their_initial_state_shifts_in_PBEsol_eV": 0.21, "slope_of_the_layer's_initial_state_shifts_along_z_in_PBEsol_eV_per_nm": -0.34, "part of the line that is screening by the other layers, in the continuum model, eV": -0.54}, {"line": "O 1s", "layer": "amorphous SiO₂ between interfaces 1 and 2", "inner_atoms": 14, "of_which_a_hole_counts_in_the_mean": 3, "shift_eV": "the zero", "O 1s binding energy from the valence edge of Si, eV": {"HSE06": 531.96, "r²SCAN": 532.28, "PBEsol": 532.44}, "standard_deviation_of_their_initial_state_shifts_in_PBEsol_eV": 0.16, "slope_of_the_layer's_initial_state_shifts_along_z_in_PBEsol_eV_per_nm": -0.34, "part of the line that is screening by the other layers, in the continuum model, eV": -0.54}, {"line": "O 1s", "layer": "amorphous HfO₂", "inner_atoms": 27, "of_which_a_hole_counts_in_the_mean": 3, "shift_eV": {"HSE06": -1.33, "r²SCAN": -1.4, "PBEsol": -1.32}, "O 1s binding energy from the valence edge of Si, eV": {"HSE06": 530.63, "r²SCAN": 530.88, "PBEsol": 531.12}, "standard_deviation_of_their_initial_state_shifts_in_PBEsol_eV": 0.23, "slope_of_the_layer's_initial_state_shifts_along_z_in_PBEsol_eV_per_nm": 0.02, "part of the line that is screening by the other layers, in the continuum model, eV": 0.01}, {"line": "Si 2p", "layer": "amorphous SiO₂ between interfaces 3 and 4", "inner_atoms": 8, "of_which_a_hole_counts_in_the_mean": 3, "shift_eV": {"HSE06": 3.92, "r²SCAN": 4.01, "PBEsol": 3.61}, "Si 2p binding energy from the valence edge of Si, eV": {"HSE06": 103.06, "r²SCAN": 103.29, "PBEsol": 103.2}, "standard_deviation_of_their_initial_state_shifts_in_PBEsol_eV": 0.54, "slope_of_the_layer's_initial_state_shifts_along_z_in_PBEsol_eV_per_nm": -0.11, "part of the line that is screening by the other layers, in the continuum model, eV": -0.56}, {"line": "O 1s", "layer": "amorphous SiO₂ between interfaces 3 and 4", "inner_atoms": 16, "of_which_a_hole_counts_in_the_mean": 3, "shift_eV": {"HSE06": 0.06, "r²SCAN": 0.05, "PBEsol": 0.03}, "O 1s binding energy from the valence edge of Si, eV": {"HSE06": 532.02, "r²SCAN": 532.33, "PBEsol": 532.47}, "standard_deviation_of_their_initial_state_shifts_in_PBEsol_eV": 0.33, "slope_of_the_layer's_initial_state_shifts_along_z_in_PBEsol_eV_per_nm": -0.11, "part of the line that is screening by the other layers, in the continuum model, eV": -0.53}], "the_same_atoms_in_the_clean_stack": [{"atom": "O97", "place": "0.1 Å into the Si from interface 1", "bonds_angstrom": {"Si94": 1.648, "Si91": 1.66}, "bond_angles_degrees": [142], "iao_charge": -0.89, "O 1s shift, eV": {"HSE06": -1.02, "r²SCAN": -0.99, "PBEsol": -0.99}, "parts_of_PBEsol's_shift_eV": {"initial_state": 0.06, "final_state": -1.05}}, {"atom": "Si88", "place": "1.8 Å into the Si from interface 1", "bonds_angstrom": {"Si91": 2.326, "Si75": 2.36, "Si80": 2.369, "Si96": 2.373}, "iao_charge": -0.16, "Si 2p shift, eV": {"HSE06": -0.13, "r²SCAN": -0.13, "PBEsol": -0.13}, "parts_of_PBEsol's_shift_eV": {"initial_state": -0.25, "final_state": 0.12}}], "with_the_defect": [{"charge": "0", "net_spin_moment_mu_B": 0, "Fermi levels at which our DFT code's HSE06 has it lowest of the charges that stayed at the defect, in eV over the valence edge of Si where that layer comes nearest, in a gap of 1.13 eV": [0.0, 1.13], "place": "1.0 Å into the Si from interface 1", "new_bonds_angstrom": {"Si81–B290": 2.05, "Si88–B290": 2.05, "O97–B290": 1.36}, "atoms_with_a_hole": [{"atom": "B290", "which": "added", "place": "1.0 Å into the Si from interface 1", "bonds_angstrom": {"O97": 1.356, "Si81": 2.048, "Si88": 2.054}, "bond_angles_degrees": [118, 118, 122], "iao_charge": 0.03, "B 1s binding energy from the valence edge of Si, eV": {"HSE06": 189.6}}, {"atom": "O97", "which": "bonded to the added B", "place": "0.3 Å into the Si from interface 1", "bonds_angstrom": {"B290": 1.356, "Si94": 1.671}, "bond_angles_degrees": [136], "iao_charge": -0.63, "O 1s shift, eV": {"HSE06": -0.61, "r²SCAN": -0.62, "PBEsol": -0.61}, "parts_of_PBEsol's_shift_eV": {"initial_state": 0.53, "final_state": -1.14}, "change_eV": {"HSE06": 0.41, "r²SCAN": 0.37, "PBEsol": 0.38}, "parts_of_PBEsol's_change_eV": {"initial_state": 0.47, "final_state": -0.09}}, {"atom": "Si88", "which": "bonded to the added B", "place": "1.7 Å into the Si from interface 1", "bonds_angstrom": {"B290": 2.054, "Si75": 2.375, "Si96": 2.381, "Si80": 2.394}, "iao_charge": -0.02, "Si 2p shift, eV": {"HSE06": -0.14, "r²SCAN": -0.14, "PBEsol": -0.14}, "parts_of_PBEsol's_shift_eV": {"initial_state": -0.27, "final_state": 0.13}, "change_eV": {"HSE06": 0.0, "r²SCAN": -0.01, "PBEsol": -0.01}, "parts_of_PBEsol's_change_eV": {"initial_state": -0.02, "final_state": 0.01}}], "near_atoms_angstrom": {"B290": [0.0, 0.0, 0.0], "O97": [-0.79, -0.82, 0.73], "Si81": [1.68, -0.81, -0.86], "Si88": [-0.82, 1.76, -0.68], "Si94": [-1.93, -2.0, 0.41], "Si80": [-2.28, 0.51, -2.11], "Si73": [0.45, -2.27, -2.23], "O129": [-0.48, 1.01, 3.23], "Si70": [-0.94, -0.88, -3.49], "Si90": [2.85, -2.4, 0.38], "O272": [1.39, -0.92, 3.36], "Si96": [-2.35, 2.86, 0.77], "Si85": [-3.65, -0.83, -0.69], "Si76": [3.18, 0.56, -2.04], "Si75": [0.48, 3.18, -2.07], "Si86": [-0.84, -3.65, -0.79], "Si217": [-0.06, -0.4, 3.92]}, "PBEsol's initial-state changes of the near atoms' lines, with no hole, eV": {"O97 1s": 0.47, "Si81 2p": 0.03, "Si88 2p": -0.02, "Si94 2p": 0.14, "Si80 2p": 0.03, "Si73 2p": 0.04, "O129 1s": 0.0, "Si70 2p": -0.02, "Si90 2p": 0.04, "O272 1s": 0.0, "Si96 2p": 0.02, "Si85 2p": -0.01, "Si76 2p": -0.02, "Si75 2p": -0.02, "Si86 2p": -0.01, "Si217 2p": -0.02}}], "agreement_of_the_functionals_on_the_changes": {"margin": 0.1, "all methods": {"on_each_atom's_sign": {"agree": 1, "disagree": 0, "too_close_to_tell": 1}, "on_each_pair's_order": {"agree": 1, "disagree": 0}}, "r²SCAN against HSE06": {"on_each_atom's_sign": {"agree": 1, "disagree": 0, "too_close_to_tell": 1}, "on_each_pair's_order": {"agree": 1, "disagree": 0}, "mean_difference": -0.025, "mean_absolute_difference_as_percent_of_the_mean_size": 12.2, "mean_absolute_difference_in_changes_between_atoms_as_percent_of_their_mean_size": 7.3}, "PBEsol against HSE06": {"on_each_atom's_sign": {"agree": 1, "disagree": 0, "too_close_to_tell": 1}, "on_each_pair's_order": {"agree": 1, "disagree": 0}, "mean_difference": -0.02, "mean_absolute_difference_as_percent_of_the_mean_size": 9.8, "mean_absolute_difference_in_changes_between_atoms_as_percent_of_their_mean_size": 4.9}}, "median minutes for one hole on 32 CPUs, with each functional starting from the last one's orbitals": {"PBEsol": 8.9, "r²SCAN": 9.8, "HSE06": 67.1}, "run_times": ["single points of the ground state in VASP, in PBEsol, then r²SCAN, then HSE06, 2 runs (288 to 289 atoms): 3,435 to 4,822 s each on 32 vCPUs (AMD EPYC, Intel Xeon).", "single points with a core hole in VASP, in PBEsol, then r²SCAN, then HSE06, 21 runs (288 to 289 atoms): 3,899 to 15,198 s each on 32 vCPUs (AMD EPYC, Intel Xeon).", "single points with a core hole and no empty bands in VASP, from PBEsol's ground state, in PBEsol, 2 runs (289 atoms): 445 to 463 s each on 32 vCPUs (AMD EPYC).", "single points with a core hole and no empty bands in VASP, from PBEsol's ground state, in PBEsol, then r²SCAN, 2 runs (288 to 289 atoms): 1,082 to 1,760 s each on 32 vCPUs (AMD EPYC)."]}